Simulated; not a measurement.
{"formula": "YPt3Al2", "space_group": "P6_3/mmc", "property": "relaxed structure and formation energy", "method": {"name": "r²SCAN", "program": "our DFT code", "known_error": "On alloys and other crystals with few anions or none in our tests, it missed measured formation enthalpies by 0.05 eV per atom and volumes by 1.5% on average. Its competing phases and elements may have used any of our builds. Put on one zero, their energies agreed within 0.13 meV per atom in nine of ten, but about one magnetic run in fifty ended in another state."}, "notes": ["A learned potential took the relaxation's first steps, and DFT finished it. No distortion of lower symmetry was looked for, except any that an order of spins or orbitals brings, so the crystal may be unstable against one.", "The values with spin–orbit coupling rest on a further run, with no atom moved. All the others leave it out. In our tests on six compounds, our DFT code and VASP differed by 0.01 eV per atom on average in the coupling's effect on the formation energy.", "The hull is built from a list of measured and predicted phases of these elements, in the same method. Most of those were relaxed by a learned potential and then loosely by DFT, which in a few left the potential's cell as it was.", "In our tests the cohesive energies of 22 transition metals missed by 0.4 eV per atom on average, and a compound carries its elements' errors in proportion.", "The states at the Fermi level are averaged over about 0.1 eV.", "A label such as Pt1 counts that element's sites, in the structure's order.", "The formation energy is relative to hcp Y (ferromagnetic in r²SCAN, unlike the real metal; the moments lower that metal by about 40 meV per Y atom), fcc Pt and fcc Al."], "structure": {"cell": {"a": 4.324, "c": 12.666}, "sites": [["Y", "2b", 0, 0, 0.25], ["Pt", "2a", 0, 0, 0], ["Pt", "4f", "1/3", "2/3", 0.1251], ["Al", "4f", "1/3", "2/3", 0.5757]], "relaxed_in": "r²SCAN", "before_relaxation": {"source": "a calculated one from the Open Quantum Materials Database", "space_group": "P6_3/mmc", "cell": {"a": 4.358, "c": 12.699}, "sites": [["Y", "2b", 0, 0, 0.25], ["Pt", "2a", 0, 0, 0], ["Pt", "4f", "1/3", "2/3", 0.1255], ["Al", "4f", "1/3", "2/3", 0.5768]]}}, "values": {"formation_energy_eV_per_atom": -1.257, "energy_above_hull_meV_per_atom": 0, "cohesive_energy_eV_per_atom": 5.98, "band_gap_eV": 0.0, "states_at_fermi_level_per_eV_per_atom": 0.27, "unenhanced_sommerfeld_coefficient_mJ_per_K2_per_mol_of_atoms": 0.64, "density_g_per_cm3": 11.79, "volume_Å3_per_atom": 17.09, "magnetic_order": "none", "formation_energy_with_spin_orbit_eV_per_atom": -1.231, "band_gap_with_spin_orbit_eV": 0.0, "states_at_fermi_level_with_spin_orbit_per_eV_per_atom": 0.27, "dimensions_of_bonding": 3, "is_polar": false, "nearest_neighbours_Å": {"Pt–Al": 2.54, "Y–Pt": 2.96}, "neighbours": {"Y": "8 Pt (6 at 2.96 and 2 at 3.17 Å) and 6 Al at 3.33 Å", "Pt1": "6 Al at 2.67 Å, 6 Pt at 2.96 Å and 2 Y at 3.17 Å", "Pt2": "4 Al (1 at 2.54 and 3 at 2.57 Å), 3 Y at 2.96 Å and 4 Pt (3 at 2.96 and 1 at 3.16 Å)", "Al": "7 Pt (1 at 2.54, 3 at 2.57 and 3 at 2.67 Å), 3 Al at 3.15 Å and 3 Y at 3.33 Å"}, "lowest_mixture_of_other_formulas": [{"formula": "Y2Pt4Al3", "space_group": "Cmce", "share_of_atoms": 0.375, "formation_energy_eV_per_atom": -1.257, "structure_is_from": "Alexandria"}, {"formula": "Y6Pt13Al4", "space_group": "Im-3m", "share_of_atoms": 0.319, "formation_energy_eV_per_atom": -1.282}, {"formula": "PtAl", "space_group": "P2_13", "share_of_atoms": 0.306, "formation_energy_eV_per_atom": -1.11, "structure_is_from": "the Materials Project"}], "energy_above_that_mixture_meV_per_atom": -37}, "notes_on_the_results": {"notes": ["Learned potentials relaxed some other structures of this formula and put them higher, and DFT didn't calculate them. The nearest is in space group P6/mmm, and is estimated to lie about 95 meV per atom higher.", "The relaxed crystal is itself among the listed phases, one from OQMD.", "No lower state came from starting with parallel spins."]}, "run_times": {"relaxation_and_ground_state": ["The learned potential PET-MAD, first guess at the structure, which DFT may not use (12 atoms): 11 s on 4 vCPUs (AMD EPYC).", "Our DFT code, r²SCAN single point, 5 runs (12 atoms): from 6 s (192 k-points, light settings) to 42 s (192 k-points, spin-polarised, light settings) on 4 vCPUs, summing to 1.7 min.", "Our DFT code, r²SCAN relaxation, 2 runs (12 atoms): 11 s (243 k-points, 4 steps) and 27 s (576 k-points, 5 steps) on 4 vCPUs (AMD EPYC).", "Our DFT code, r²SCAN single point with band energies (12 atoms, 324 k-points, bands at 120 k-points): 15 s on 4 vCPUs (AMD EPYC 9R45).", "Our DFT code, r²SCAN single point with density of states (12 atoms, 147 k-points, 1,176-point k-mesh for the density of states): 16 s on 4 vCPUs (Intel Xeon 6975P-C).", "Our DFT code, r²SCAN+SOC single point with density of states (12 atoms, 147 k-points, 1,176-point k-mesh for the density of states): 56 s on 4 vCPUs (Intel Xeon Platinum 8488C).", "Together these used 16 vCPU-minutes."]}}